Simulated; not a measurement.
{"formula": "Cs2TlF5", "space_group": "C2/m", "property": "electric field gradients and quadrupole couplings", "method": {"name": "r²SCAN", "program": "our DFT code", "known_error": "In our tests on 74 crystals, 83 quadrupole couplings of various elements lay typically 10% from the measured ones, and within 25% four times in five, though small ones can be far off."}, "notes": ["The gradients are for atoms at rest. Vzz is the tensor's principal value of largest size. A coupling is the size of eQVzz/h, for the isotope's tabulated quadrupole moment Q (Stone, IAEA, INDC(NDS)-0833, 2021). A site's number counts its element's sites in the structure's order.", "Spin–orbit coupling is left out, which can move the gradients at and beside Tl. In our tests it moved some heavy elements' by next to nothing, and Bi's in Bi₂Se₃ by over half.", "We haven't compared a gradient at Tl with measurement, so the known error doesn't cover it.", "The remaining notes are on the crystal's structure and ground state.", "The gap of a halide in r²SCAN is typically 25 to 35% too narrow, by our tests."], "structure": {"cell": {"a": 14.717, "b": 6.436, "c": 8.101, "beta": 119.4}, "sites": [["Cs", "4i", 0.0274, 0, 0.7618], ["Cs", "4i", 0.3278, 0, 0.7205], ["Tl", "4i", 0.3181, 0, 0.2243], ["F", "4e", 0.25, 0.25, 0], ["F", "4i", 0.1678, 0, 0.2081], ["F", "4i", 0.4422, 0, 0.1605], ["F", "8j", 0.1296, 0.2538, 0.5705]], "relaxed_in": "r²SCAN", "starting_structure": "a guess, made by putting other elements into another crystal's structure, and relaxing or resizing it with learned potentials"}, "values": {"sites": {"Cs1": {"Vzz_1e21_V_per_m2": -3.83, "asymmetry": 0.46, "Vzz_axis": "at 48° to its shortest bond (to F)", "isotope": "133Cs", "quadrupole_coupling_size_MHz": 0.318, "highest_NQR_line_MHz": 0.067}, "Cs2": {"Vzz_1e21_V_per_m2": -4.13, "asymmetry": 0.24, "Vzz_axis": "along a", "isotope": "133Cs", "quadrupole_coupling_size_MHz": 0.343, "highest_NQR_line_MHz": 0.073}, "Tl": {"Vzz_1e21_V_per_m2": -10.1, "asymmetry": 0.74}, "F1": {"Vzz_1e21_V_per_m2": 12.6, "asymmetry": 0.08}, "F2": {"Vzz_1e21_V_per_m2": 10.7, "asymmetry": 0.0}, "F3": {"Vzz_1e21_V_per_m2": 12.0, "asymmetry": 0.08}, "F4": {"Vzz_1e21_V_per_m2": 10.6, "asymmetry": 0.08}}}, "ground_state": {"method": "r²SCAN", "program": "our DFT code", "energy_above_hull_meV_per_atom": 0, "magnetic_order": "none"}, "notes_on_the_results": {"notes": ["The remaining notes are on the crystal's structure and ground state.", "An estimate puts this formula's other structure higher. It rests on a stored DFT result in ABINIT's r²SCAN, shifted by a fit to the scale of our DFT code's r²SCAN. Only the shift depends on a structure that a learned potential relaxed."]}, "run_times": {"this_property": ["Our DFT code, r²SCAN single point with electric field gradients (16 atoms, 120 k-points): 12 s on 16 vCPUs (Intel Xeon)."]}}